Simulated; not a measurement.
{"formula": "MgCdTeSe", "space_group": "Cc", "property": "large polarons", "method": {"name": "r²SCAN+rVV10, by Fröhlich's model and Feynman's solution of it, from the band masses, the Born charges and the vibrations at Γ, with the response to a field in r²SCAN", "program": "dft", "known_error": "In our tests on six simple semiconductors and halides, the electrons' coupling lay within 20% of the value that follows from measurements in five (listed by Devreese, arXiv:cond-mat/0004497) and was half of it in CuCl (whose measured phonon we took from memory), and holes, edges of d or f bands and compounds of Pb, Bi or Po weren't tested."}, "notes": ["Spin–orbit coupling is left out. Where an edge is made of the levels of Te or Se, other than s levels, it can change that carrier's mass severalfold, and the other values change with the mass.", "Masses are in electron masses, at the polar phonons' energy from each band edge, and α is the Fröhlich coupling. The model leaves out short-range forces, which can trap a carrier whatever its α.", "The remaining notes are on the crystal's structure and ground state.", "The gap in r²SCAN+rVV10 is typically 20 to 30% too narrow, by our tests.", "With spin–orbit coupling a gap in r²SCAN+rVV10 is usually too narrow, so it needn't be nearer the real one than the gap without."], "values": {"electron_frohlich_coupling": 0.542, "electron_polaron_binding_meV": 15, "electron_polaron_mass_m_e": 0.18, "hole_frohlich_coupling": 1.07, "hole_polaron_binding_meV": 30, "hole_polaron_mass_m_e": 0.7, "mean_longitudinal_polar_phonon_meV": 27}, "structure": {"cell": {"a": 8.828, "b": 8.826, "c": 7.632, "beta": 125.17}, "sites": [["Mg", "4a", 0, 0.1096, 0], ["Cd", "4a", 0.0245, 0.3659, 0.4991], ["Te", "4a", 0.3841, 0.1302, 0.2493], ["Se", "4a", 0.3933, 0.3793, 0.7497]], "relaxed_in": "r²SCAN+rVV10", "starting_structure": "a calculated one from the Open Quantum Materials Database"}, "ground_state": {"method": "r²SCAN+rVV10", "program": "dft", "energy_above_hull_meV_per_atom": 74, "magnetic_order": "none"}, "notes_on_the_results": {"notes": ["ε∞ is 5.65 and ε₀ is 8.47, and 1/ε∞ − 1/ε₀, as a mean over directions, is 0.0588. The longitudinal polar modes that screen most lie between 18 and 38 meV.", "Electrons, at Γ: the conductivity mass is 0.17, and α uses ⟨√m⟩² = 0.16. Summed over the polar modes, α is 0.54, and with a mean phonon of 27 meV the length √(ħ/2mω) is 29.3 Å. The polaron is bound by 14.9 meV, and its mass is 0.18.", "Holes, at Γ: the conductivity mass is 0.54, and α uses ⟨√m⟩² = 0.64. Summed over the polar modes, α is 1.07, and with a mean phonon of 27 meV the length √(ħ/2mω) is 14.8 Å. The polaron is bound by 29.6 meV, and its mass is 0.70. With the band's anisotropy, the coupling adds to the polaron's mass, to first order, as α = 1.53 would in a round band. By direction and band, the masses run from about 0.16 to 1.9 or more, so one mass stands for them only roughly.", "Each band within 0.12 eV of an edge is calculated out to 0.4 Å⁻¹ from it, and interpolated smoothly between the calculated directions. The conductivity mass is from the carriers' mean squared speed in those bands, by Boltzmann's weights. Their kT is set to two fifths of the phonons' energy, so that a parabolic band's current would be carried at that energy.", "For the coupling and the range of masses, a band is taken as a parabola in each direction, which understates α and the polaron's mass where it flattens further out. Where it doesn't reach the phonons' energy, the parabola is fitted where it comes nearest to that, and is rough. In the coupling, a split-off band counts by its Boltzmann factor at 300 K, or is left out if it's over 0.04 eV away and flat in some direction. A polaron's mass is the conductivity mass times the factor that Feynman's whole solution gives for the ellipsoid that best fits its band."]}, "run_times": {"this_property": ["r²SCAN+rVV10 finite-difference Γ-point phonons with their ground state (8 atoms, 75 k-points): 1.8 min on 16 vCPUs (AMD EPYC).", "r²SCAN DFPT permittivity and Born charges with their ground state (8 atoms, 75 k-points, 320-point k-mesh for the density and further k-points of its own for the field's response): 1.7 min on 16 vCPUs (AMD EPYC).", "r²SCAN+rVV10 single point with band energies (8 atoms, 36 k-points, bands at 105 k-points): 12 s on 16 vCPUs (AMD EPYC).", "Together these used 60 vCPU-minutes."]}}